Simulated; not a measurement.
{"series": "A molecule parts over two of the surface's atoms (the etchant: HX; the proton's relay: none; the surface: bare rutile GeO₂(110); the earlier steps: 3 × HX on one Ge; the atoms to which its halves are drawn: Ge and O)", "what_changes": "the halogen X", "about": "These values are gathered from the members' own records, and the series may have further members that aren't given here. A pair of members is compared in the methods that have both. The methods disagree on it if two put it in opposite orders, each by more than any stated margin, and it's otherwise too close to tell if one is within that margin. Signs are counted likewise. A percentage is null where the mean size is within the margin. Agreement between methods doesn't show that they're right.", "quantities": [{"quantity": "the adsorption energy, in eV", "methods_and_checks": ["Plane-wave PAW DFT on slabs in VASP 6.6.1, with no zero-point terms. A learned potential proposed the structures, r²SCAN+rVV10 converged them, and any other method is a single point on those. This sort of step hasn't been checked against measurements. Where 17 saddles from the same search were set against experiments, mostly for small molecules on silicon and metals, r²SCAN+rVV10's energy from the gas was off by 0.38 eV on average (70% of their mean size), and too low in 16. These checks, and any counts of repeated searches, are from calculations in our DFT code, another code. The quickest 26 of 28 steps that were searched afresh in both codes had the same sort of outcome, though in one a search found only a part of the path. Their r²SCAN+rVV10 barriers and other energies differed by a mean 0.018 eV (under 2%), and by at most 0.05 eV but for two reaction energies (0.13 and 0.28 eV), whose searches probably found different products. The other 2 weren't compared. RPBE has no dispersion term, so can put a state that dispersion binds, as it does a large adsorbed molecule, far too high. The methods' agreement is therefore also counted without it."], "members": [{"member": "F", "note": "Its own record lists a doubt.", "r²SCAN+rVV10": -0.59, "HSE06-D3(BJ)": -0.47, "rev-vdW-DF2": -0.45, "RPBE": -0.04}, {"member": "Cl", "note": "Its own record lists a doubt.", "r²SCAN+rVV10": -0.44, "HSE06-D3(BJ)": -0.4, "rev-vdW-DF2": -0.38, "RPBE": 0.26}], "agreement": {"margin": 0.03, "all methods but RPBE": {"on_each_member's_sign": {"agree": 2, "disagree": 0}, "on_each_pair's_order": {"agree": 1, "disagree": 0}}, "all methods": {"on_each_member's_sign": {"agree": 1, "disagree": 1}, "on_each_pair's_order": {"agree": 1, "disagree": 0}}, "HSE06-D3(BJ) against r²SCAN+rVV10": {"on_each_member's_sign": {"agree": 2, "disagree": 0}, "on_each_pair's_order": {"agree": 1, "disagree": 0}, "mean_difference": 0.08, "mean_absolute_difference_as_percent_of_the_mean_size": 15.5, "mean_absolute_difference_in_changes_between_members_as_percent_of_their_mean_size": 53.3}, "rev-vdW-DF2 against r²SCAN+rVV10": {"on_each_member's_sign": {"agree": 2, "disagree": 0}, "on_each_pair's_order": {"agree": 1, "disagree": 0}, "mean_difference": 0.1, "mean_absolute_difference_as_percent_of_the_mean_size": 19.4, "mean_absolute_difference_in_changes_between_members_as_percent_of_their_mean_size": 53.3}, "RPBE against r²SCAN+rVV10": {"on_each_member's_sign": {"agree": 1, "disagree": 1}, "on_each_pair's_order": {"agree": 1, "disagree": 0}, "mean_difference": 0.625, "mean_absolute_difference_as_percent_of_the_mean_size": 121.4, "mean_absolute_difference_in_changes_between_members_as_percent_of_their_mean_size": 100.0}}}, {"quantity": "the reaction energy, in eV", "methods_and_checks": ["Plane-wave PAW DFT on slabs in VASP 6.6.1, with no zero-point terms. A learned potential proposed the structures, r²SCAN+rVV10 converged them, and any other method is a single point on those. This sort of step hasn't been checked against measurements. Where 17 saddles from the same search were set against experiments, mostly for small molecules on silicon and metals, r²SCAN+rVV10's energy from the gas was off by 0.38 eV on average (70% of their mean size), and too low in 16. These checks, and any counts of repeated searches, are from calculations in our DFT code, another code. The quickest 26 of 28 steps that were searched afresh in both codes had the same sort of outcome, though in one a search found only a part of the path. Their r²SCAN+rVV10 barriers and other energies differed by a mean 0.018 eV (under 2%), and by at most 0.05 eV but for two reaction energies (0.13 and 0.28 eV), whose searches probably found different products. The other 2 weren't compared. RPBE has no dispersion term, so can put a state that dispersion binds, as it does a large adsorbed molecule, far too high. The methods' agreement is therefore also counted without it."], "members": [{"member": "F", "note": "Its own record lists a doubt. Its path ends as *GeF₃–F + H (on 1 O).", "r²SCAN+rVV10": -1.38, "HSE06-D3(BJ)": -1.12, "rev-vdW-DF2": -1.06, "RPBE": -0.44}, {"member": "Cl", "note": "Its own record lists a doubt. It ends as *GeCl₃–Cl + H (on 1 O).", "r²SCAN+rVV10": -0.44, "HSE06-D3(BJ)": -0.37, "rev-vdW-DF2": -0.32, "RPBE": 0.34}, {"member": "Br", "note": "Other bonds changed too, so its value isn't this step's."}], "agreement": {"margin": 0.03, "all methods but RPBE": {"on_each_member's_sign": {"agree": 2, "disagree": 0}, "on_each_pair's_order": {"agree": 1, "disagree": 0}}, "all methods": {"on_each_member's_sign": {"agree": 1, "disagree": 1}, "on_each_pair's_order": {"agree": 1, "disagree": 0}}, "HSE06-D3(BJ) against r²SCAN+rVV10": {"on_each_member's_sign": {"agree": 2, "disagree": 0}, "on_each_pair's_order": {"agree": 1, "disagree": 0}, "mean_difference": 0.165, "mean_absolute_difference_as_percent_of_the_mean_size": 18.1, "mean_absolute_difference_in_changes_between_members_as_percent_of_their_mean_size": 20.2}, "rev-vdW-DF2 against r²SCAN+rVV10": {"on_each_member's_sign": {"agree": 2, "disagree": 0}, "on_each_pair's_order": {"agree": 1, "disagree": 0}, "mean_difference": 0.22, "mean_absolute_difference_as_percent_of_the_mean_size": 24.2, "mean_absolute_difference_in_changes_between_members_as_percent_of_their_mean_size": 21.3}, "RPBE against r²SCAN+rVV10": {"on_each_member's_sign": {"agree": 1, "disagree": 1}, "on_each_pair's_order": {"agree": 1, "disagree": 0}, "mean_difference": 0.86, "mean_absolute_difference_as_percent_of_the_mean_size": 94.5, "mean_absolute_difference_in_changes_between_members_as_percent_of_their_mean_size": 17.0}}}]}